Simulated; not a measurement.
{"formula": "CoAu2Sn4", "space_group": "C2/m", "property": "magnetic moments under pressure", "method": {"name": "r²SCAN, from cells of slightly less and more volume with the shape and atoms relaxed, at 0 K", "program": "dft", "known_error": "In our tests of r²SCAN on three strongly magnetic metals, the net moment's fall with pressure was within 12% of the measured one in two of them, but three times too small in YFe₂, and in 29 crystals whose d ln m/d ln V was 1 or more, another meta-GGA found no magnetic order in half, and typically differed by a factor of two in the rest."}, "notes": ["The values leave out spin–orbit coupling.", "The remaining notes are on the crystal's structure and ground state.", "r²SCAN puts the magnetic metals Cr, Fe and Co too low in energy beside many of their compounds, so one that has been made can seem unstable, most of all where that element is among its competing phases. r²SCAN puts grey tin, the reference for Sn, about 0.1 eV per atom too far below white tin, the metal (against the real difference in Mehl et al., arXiv:2010.07168). So a metal's formation energy can be about 0.1 eV too high for each Sn atom, as our fit to measured intermetallics also finds, with a wide scatter. That changes its energy above the hull only where elemental Sn is a competing phase.", "r²SCAN can give a metal moments that are too large, or that the real one lacks, and can choose the wrong order."], "structure": {"cell": {"a": 12.861, "b": 4.123, "c": 6.731, "beta": 121.55}, "sites": [["Co", "2a", 0, 0, 0], ["Au", "4i", 0.2542, 0, 0.2574], ["Sn", "4i", 0.1036, 0, 0.448], ["Sn", "4i", 0.3923, 0, 0.0516]], "relaxed_in": "r²SCAN", "starting_structure": "a calculated one from the Alexandria database"}, "values": {"log_moment_slope_with_log_volume": 5.05, "hydrostatic_bulk_modulus_GPa": 80.4}, "ground_state": {"method": "r²SCAN", "program": "dft", "energy_above_hull_meV_per_atom": 27, "magnetic_order": "ferromagnetic"}, "notes_on_the_results": {"notes": ["With 2% less and more volume (steps of 0.02 in ln V), and the shape and atoms relaxed, in the same magnetic order, the pressure changes by +1.70 and −1.51 GPa, which is a bulk modulus of 80.4 GPa. Each 1% of volume changes a by 0.31%, b by 0.34% and c by 0.40%, and the angles too.", "The integral of the spin density's size, which is 0.16 μB per atom, changes by −10.80% when squeezed and by +9.40% when stretched, so d ln m/d ln V is 5.05. The net moment changes by −0.072 and +0.062 μB per formula unit."]}, "run_times": {"this_property": ["r²SCAN relaxation in a fixed cell, 9 runs (7 atoms, 640 k-points, spin-polarised): from 43 s to 62 s (both of those: 3 steps) on 16 vCPUs (Intel Xeon), summing to 7.6 min."]}}